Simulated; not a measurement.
{"formula": "Cu3PSe4", "space_group": "I-42m", "property": "point defect", "of": {"defect": "interstitial Cu"}, "method": {"name": "DD-RSH-CAM supercell at one k-point, with the atoms held where r²SCAN left them after a search in PBEsol, and corrected for its size", "program": "VASP 6.6.1, with our DFT code for the band gap and the permittivities, and pydefect 0.10.1 for the correction"}, "notes": ["Charges from +3 to −3 were calculated, in a supercell of 48 atoms whose images lie 10.2 Å apart. There, at one mean-value k-point, away from Γ, VASP relaxed 16 defect structures with PBEsol, and then, with r²SCAN, the best at each charge that the defect held. A relaxation stops, often at its first step in the second functional, once it is predicted to gain under 4 meV more in the first or 8 meV in the second, and that gain is counted. One that runs out of steps may have up to 50 meV left. The size correction (after Kumagai and Oba) uses a static permittivity of 14.1 to 14.2 by axis, from our DFT code's perturbation theory with r²SCAN. That functional gives this crystal a direct gap of only 0.28 eV, so the permittivity is a rough one, from a coarse k-mesh that avoids the points of high symmetry.", "Where Cu has a partly filled d or f shell, its levels are less sure, since its structures and spins come from semilocal functionals, and a hybrid too can misplace such a shell.", "Only its likeliest places were calculated, so a lower one may have been missed. Only the nearest neighbours are listed, so longer bonds may be left out.", "The remaining notes are on the crystal's structure and ground state.", "r²SCAN puts Cu's and Ag's filled d levels too high, so such a compound's gap is typically 0.6 to 1.1 eV too narrow, and can close."], "caution": "Some of these results are doubtful; see the notes after them.", "values": {"host_band_gap_eV": 1.05, "stable_charges": [1, 0], "further_charges_may_be_stable": true, "transition_levels": [{"charges": "+1/0", "above_valence_band_eV": null, "below_conduction_band_eV": null}]}, "structure": {"cell": {"a": 5.497, "c": 10.826}, "sites": [["Cu", "2a", 0, 0, 0], ["Cu", "4d", 0, 0.5, 0.25], ["P", "2b", 0, 0, 0.5], ["Se", "8i", 0.239, 0.239, 0.3767]], "relaxed_in": "r²SCAN", "starting_structure": "a calculated one from the Open Quantum Materials Database"}, "ground_state": {"method": "r²SCAN", "program": "our DFT code", "energy_above_hull_meV_per_atom": 0, "magnetic_order": "none"}, "notes_on_the_results": {"notes": ["Those differ slightly, which adds to the error of any difference between the runs, and can by itself fail a check.", "VASP then ran DD-RSH-CAM on three of the defect's structures and on the perfect cell, with the atoms held. Those are the states that were stable in r²SCAN or might become so, with any other spin that lay lowest in PBEsol but that neither of the two could hold, and the hybrid hasn't tested any other charge. The valence-band top is the perfect cell's highest level, moved by r²SCAN's step from its k-point to the true top, and the gap of 1.0 eV is DD-RSH-CAM's by our DFT code. DD-RSH-CAM's share of exact exchange falls from 100% at short range to 6% at long range, which is the inverse of the crystal's electronic permittivity, and is half way between at 0.4 Å. In our tests DD-RSH-CAM gives Cu₂O its measured gap, but makes those of CuCl, CuBr and CuI 0.5 to 0.8 eV too wide.", "As the Fermi level rises through the gap, the defect's charge goes from +1 to 0. (+1/0) isn't settled: at a charge of 0, not every starting structure settled in the search for a distortion that traps its electron. It isn't known whether the defect can turn negative.", "Counting from the valence-band top, the study from r²SCAN's energies, in HSE06's gap of 1.0 eV, has (+1/−1) unsettled at 0.82 eV.", "At a charge of +1, it has 3 Cu at 2.44 to 2.47 Å, 1 P at 2.44 Å and 6 Se at 2.69 to 2.88 Å.", "Another form of this crystal is 4 meV per atom lower, so this one may be unstable to a distortion that this supercell can't hold."], "on_the_method": {"known_error": "This sort of defect wasn't checked systematically, but donors' levels deeper than 0.1 eV were 0.4 eV from measured ones on average, and anion vacancies' 0.2 eV."}}, "run_times": {"this_property": ["Our DFT code, r²SCAN DFPT permittivity and Born charges with their ground state (8 atoms, 245 k-points, further k-points of its own for the field's response): 52 s on 16 vCPUs (AMD EPYC).", "Our DFT code, RPA@r²SCAN dielectric matrix at one q-point with its ground state (8 atoms, 4 k-points, 682 empty bands, 150 eV screening cutoff): 12 s on 16 vCPUs (AMD EPYC).", "Our DFT code, DD-RSH-CAM single point (8 atoms, 5×5×5 k-mesh): 72 s on 16 vCPUs (AMD EPYC).", "Our DFT code, DD-RSH-CAM's screened stand-in single point with band energies (8 atoms, 5×5×5 k-mesh, bands at 3 k-points): 1.7 min on 16 vCPUs (AMD EPYC).", "Our DFT code, r²SCAN single point (8 atoms, 75 k-points): 7 s on 4 vCPUs (AMD EPYC).", "Our DFT code, HSE06 single point with band energies (8 atoms, 5×5×5 k-mesh, bands at 3 k-points): 78 s on 16 vCPUs (AMD EPYC).", "Our DFT code, HSE06 single point (8 atoms, 5×5×5 k-mesh): 36 s on 16 vCPUs (AMD EPYC).", "Our DFT code, r²SCAN single point with band energies (8 atoms, 147 k-points, bands at 4 k-points): 11 s on 4 vCPUs (AMD EPYC).", "Our DFT code, r²SCAN DFPT permittivity and Born charges with their ground state (8 atoms, 75 k-points): 13 min on 4 vCPUs (AMD EPYC).", "Our DFT code, r²SCAN DFPT Γ-point phonons with their ground state (8 atoms, 75 k-points): 15 min on 16 vCPUs (AMD EPYC).", "pydefect, finite-size charge corrections, 20 runs: 2 s each on 4 vCPUs, summing to 40 s.", "Its runs, timed or not, include those on the perfect crystal, and the semilocal search for the defect's structures."]}}